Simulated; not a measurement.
{"formula": "FePd2F8", "space_group": "C2/m", "property": "electric field gradients and quadrupole couplings", "method": {"name": "r²SCAN+U (U = 2.5 eV on Fe)", "program": "dft", "known_error": "In our tests on 74 crystals, none a known magnet or with a U, 83 quadrupole couplings lay typically 10% from the measured ones, but small ones can be far off, and in four salts with nearly degenerate d orbitals Fe's Mössbauer splittings were mostly 1.6 to 3 times too large."}, "notes": ["The gradients are for atoms at rest. Vzz is the tensor's principal value of largest size. A site's number counts its element's sites in the structure's order.", "The gradients are those of the magnetic state, whose order, uneven filling of the orbitals or slight distortion can give a site a gradient or an asymmetry that the structure's symmetry forbids. Where it makes a site's atoms differ, the largest is given.", "The remaining notes are on the crystal's structure and ground state.", "r²SCAN+U can choose the wrong magnetic order, or give one to a crystal that really has none."], "caution": "Some of these results are doubtful; see the notes after them.", "structure": {"cell": {"a": 8.876, "b": 6.619, "c": 4.833, "beta": 97.26}, "sites": [["Fe", "2a", 0, 0, 0], ["Pd", "4i", 0.3735, 0, 0.7485], ["F", "4i", 0.1506, 0, 0.7462], ["F", "4i", 0.4085, 0, 0.2554], ["F", "8j", 0.1197, 0.2001, 0.2296]], "relaxed_in": "r²SCAN+U (U = 2.5 eV on Fe)", "starting_structure": "a calculated one from the Alexandria database"}, "values": {"sites": {"Fe": {"Vzz_1e21_V_per_m2": -1.79, "asymmetry": 0.14}, "Pd": {"Vzz_1e21_V_per_m2": null}, "F1": {"Vzz_1e21_V_per_m2": 16.7, "asymmetry": 0.23, "Vzz_axis": "towards a neighbouring Pd"}, "F2": {"Vzz_1e21_V_per_m2": 15.6, "asymmetry": 0.88, "Vzz_axis": "towards a neighbouring Pd"}, "F3": {"Vzz_1e21_V_per_m2": 16.2, "asymmetry": 0.32, "Vzz_axis": "at 30° to its shortest bond (to Fe)"}}}, "ground_state": {"method": "r²SCAN+U", "program": "dft", "energy_above_hull_meV_per_atom": 84, "magnetic_order": "antiferromagnetic", "kind_of_order_is_decided_in_this_method": false}, "notes_on_the_results": {"notes": ["In 10²¹ V/m², Vzz comes out as −21.6 (asymmetry 0.25) at Pd. That isn't given as a value, since it's what is left of large parts that cancel, on which our codes have disagreed.", "By Löwdin's projections, F1's p orbital along the axis of Vzz holds 1.73 electrons, and the two across it 1.95 each on average; F2's p orbital along the axis of Vzz holds 1.70 electrons, and the two across it 1.93 each on average; F3's p orbital along the axis of Vzz holds 1.74 electrons, and the two across it 1.95 each on average. These counts move charge from anions to cations, so they compare only between sites with like neighbours, and to about 0.03 electron. In our tests such counts followed large changes of a gradient, but not always those of about 10%.", "At Fe, a coarser mesh of k-points may change the gradient by up to a quarter, or by 0.04 × 10²¹ V/m² where it is small.", "Where the asymmetry is near 1, Vzz's sign and axis say little.", "The remaining notes are on the crystal's structure and ground state.", "The magnetic order is undecided, since the lowest states are too close to rank with confidence.", "The electrons with a U may settle in several states, and this is the lowest that a search found in this cell.", "The crystal comes out as a metal with its U, which suits insulators: a U favours moments, and an order of charges or orbitals that would open a gap can be missed."]}, "run_times": {"this_property": ["r²SCAN+U single point with electric field gradients, 2 runs (22 atoms, spin-polarised): 49 s (320 k-points) and 99 s (650 k-points) on 16 vCPUs (AMD EPYC).", "r²SCAN+U single point (22 atoms, 320 k-points, spin-polarised): 83 s on 16 vCPUs (AMD EPYC).", "Together these used 62 vCPU-minutes."]}}